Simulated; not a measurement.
{"series": "Ions by the loss of Ph from MPh, in the gas", "what_changes": "the central atom, M", "about": "These values are gathered from the members' own records, and the series may have further members that aren't given here. A pair of members is compared in the methods that have both. The methods disagree on it if two put it in opposite orders, each by more than any stated margin, and it's otherwise too close to tell if one is within that margin. Signs are counted likewise. A percentage is null where the mean size is within the margin. Agreement between methods doesn't show that they're right.", "quantities": [{"quantity": "the threshold at 0 K of dissociative attachment, with the electron on what is lost, in eV", "methods_and_checks": ["A threshold is the least energy that an electron has to bring for the parts at rest, with no barrier or resonance calculated, and a negative one means that the step gives out energy. Single points in PySCF, in a triple-zeta basis with diffuse functions (quadruple zeta for CCSD(T)), on ωB97X-D3(BJ) structures, with a shared spin–orbit shift and, unless the value is vertical, zero-point energy. A member may never have been made. Each ion has the lowest form that any start reached. Other isomers weren't searched for, and may lie lower. Thresholds of attachment aren't checked against measurements."], "members": [{"member": "e⁻ + ZnPh → Zn + Ph⁻", "ωB97M-V": -0.09, "PBE0-D3(BJ)": 0.14, "r²SCAN-D4": 0.21, "B2GP-PLYP-D3(BJ)": 0.06, "CCSD(T)": 0.08}, {"member": "e⁻ + SiPh → Si + Ph⁻", "ωB97M-V": 2.46, "PBE0-D3(BJ)": 2.61, "r²SCAN-D4": 2.53, "B2GP-PLYP-D3(BJ)": 2.54, "CCSD(T)": 2.42}, {"member": "e⁻ + BiPh → Bi + Ph⁻", "ωB97M-V": 1.2, "PBE0-D3(BJ)": 1.38, "r²SCAN-D4": 1.28, "B2GP-PLYP-D3(BJ)": 1.29, "CCSD(T)": 1.06}], "agreement": {"margin": 0.05, "all methods": {"on_each_member's_sign": {"agree": 2, "disagree": 1}, "on_each_pair's_order": {"agree": 3, "disagree": 0}}, "PBE0-D3(BJ) against ωB97M-V": {"on_each_member's_sign": {"agree": 2, "disagree": 1}, "on_each_pair's_order": {"agree": 3, "disagree": 0}, "mean_difference": 0.187, "mean_absolute_difference_as_percent_of_the_mean_size": 14.9, "mean_absolute_difference_in_changes_between_members_as_percent_of_their_mean_size": 3.1}, "r²SCAN-D4 against ωB97M-V": {"on_each_member's_sign": {"agree": 2, "disagree": 1}, "on_each_pair's_order": {"agree": 3, "disagree": 0}, "mean_difference": 0.15, "mean_absolute_difference_as_percent_of_the_mean_size": 12.0, "mean_absolute_difference_in_changes_between_members_as_percent_of_their_mean_size": 9.0}, "B2GP-PLYP-D3(BJ) against ωB97M-V": {"on_each_member's_sign": {"agree": 2, "disagree": 1}, "on_each_pair's_order": {"agree": 3, "disagree": 0}, "mean_difference": 0.107, "mean_absolute_difference_as_percent_of_the_mean_size": 8.5, "mean_absolute_difference_in_changes_between_members_as_percent_of_their_mean_size": 2.7}, "CCSD(T) against ωB97M-V": {"on_each_member's_sign": {"agree": 2, "disagree": 1}, "on_each_pair's_order": {"agree": 3, "disagree": 0}, "mean_difference": -0.00333, "mean_absolute_difference_as_percent_of_the_mean_size": 9.3, "mean_absolute_difference_in_changes_between_members_as_percent_of_their_mean_size": 12.2}}}, {"quantity": "the threshold at 0 K of dissociative ionisation, in eV", "methods_and_checks": ["A threshold is the least energy that an electron has to bring for the parts at rest, with no barrier or resonance calculated, and a negative one means that the step gives out energy. Single points in PySCF, in a triple-zeta basis with diffuse functions (quadruple zeta for CCSD(T)), on ωB97X-D3(BJ) structures, with a shared spin–orbit shift and, unless the value is vertical, zero-point energy. A member may never have been made. Each ion has the lowest form that any start reached. Other isomers weren't searched for, and may lie lower. The check that follows covers only the members that are marked as within it. On 16 measured thresholds of dissociative ionisation (of halomethanes, three hydrides and three carbonyls), ωB97M-V is off by a mean of 0.25 eV (2.1%), which passes the limit of 3% that was set beforehand, as do its trends."], "members": [{"member": "e⁻ + ZnPh → Zn⁺ + Ph + 2 e⁻", "ωB97M-V": 10.46, "PBE0-D3(BJ)": 10.35, "r²SCAN-D4": 10.49, "B2GP-PLYP-D3(BJ)": 10.4, "CCSD(T)": 10.58}, {"member": "e⁻ + SiPh → Si⁺ + Ph + 2 e⁻", "ωB97M-V": 11.48, "PBE0-D3(BJ)": 11.72, "r²SCAN-D4": 11.67, "B2GP-PLYP-D3(BJ)": 11.6, "CCSD(T)": 11.65}, {"member": "e⁻ + BiPh → Bi⁺ + Ph + 2 e⁻", "note": "One determinant may give only part of the spin–orbit lowering of the free Bi⁺, so thresholds that produce it may be too high.", "ωB97M-V": 9.54, "PBE0-D3(BJ)": 9.65, "r²SCAN-D4": 9.62, "B2GP-PLYP-D3(BJ)": 9.58, "CCSD(T)": 9.48}], "agreement": {"margin": 0.05, "all methods": {"on_each_member's_sign": {"agree": 3, "disagree": 0}, "on_each_pair's_order": {"agree": 3, "disagree": 0}}, "PBE0-D3(BJ) against ωB97M-V": {"on_each_member's_sign": {"agree": 3, "disagree": 0}, "on_each_pair's_order": {"agree": 3, "disagree": 0}, "mean_difference": 0.08, "mean_absolute_difference_as_percent_of_the_mean_size": 1.5, "mean_absolute_difference_in_changes_between_members_as_percent_of_their_mean_size": 18.0}, "r²SCAN-D4 against ωB97M-V": {"on_each_member's_sign": {"agree": 3, "disagree": 0}, "on_each_pair's_order": {"agree": 3, "disagree": 0}, "mean_difference": 0.1, "mean_absolute_difference_as_percent_of_the_mean_size": 1.0, "mean_absolute_difference_in_changes_between_members_as_percent_of_their_mean_size": 8.2}, "B2GP-PLYP-D3(BJ) against ωB97M-V": {"on_each_member's_sign": {"agree": 3, "disagree": 0}, "on_each_pair's_order": {"agree": 3, "disagree": 0}, "mean_difference": 0.0333, "mean_absolute_difference_as_percent_of_the_mean_size": 0.7, "mean_absolute_difference_in_changes_between_members_as_percent_of_their_mean_size": 9.3}, "CCSD(T) against ωB97M-V": {"on_each_member's_sign": {"agree": 3, "disagree": 0}, "on_each_pair's_order": {"agree": 3, "disagree": 0}, "mean_difference": 0.0767, "mean_absolute_difference_as_percent_of_the_mean_size": 1.1, "mean_absolute_difference_in_changes_between_members_as_percent_of_their_mean_size": 11.9}}}, {"quantity": "the threshold at 0 K of dissociative attachment, with the electron on what remains, in eV", "methods_and_checks": ["A threshold is the least energy that an electron has to bring for the parts at rest, with no barrier or resonance calculated, and a negative one means that the step gives out energy. Single points in PySCF, in a triple-zeta basis with diffuse functions (quadruple zeta for CCSD(T)), on ωB97X-D3(BJ) structures, with a shared spin–orbit shift and, unless the value is vertical, zero-point energy. A member may never have been made. Each ion has the lowest form that any start reached. Other isomers weren't searched for, and may lie lower. Thresholds of attachment aren't checked against measurements."], "members": [{"member": "e⁻ + SiPh → Si⁻ + Ph", "ωB97M-V": 2.3, "PBE0-D3(BJ)": 2.09, "r²SCAN-D4": 1.86, "B2GP-PLYP-D3(BJ)": 2.35, "CCSD(T)": 2.13}, {"member": "e⁻ + BiPh → Bi⁻ + Ph", "ωB97M-V": 1.18, "PBE0-D3(BJ)": 1.18, "r²SCAN-D4": 1.02, "B2GP-PLYP-D3(BJ)": 1.3, "CCSD(T)": 1.14}], "agreement": {"margin": 0.05, "all methods": {"on_each_member's_sign": {"agree": 2, "disagree": 0}, "on_each_pair's_order": {"agree": 1, "disagree": 0}}, "PBE0-D3(BJ) against ωB97M-V": {"on_each_member's_sign": {"agree": 2, "disagree": 0}, "on_each_pair's_order": {"agree": 1, "disagree": 0}, "mean_difference": -0.105, "mean_absolute_difference_as_percent_of_the_mean_size": 6.0, "mean_absolute_difference_in_changes_between_members_as_percent_of_their_mean_size": 18.8}, "r²SCAN-D4 against ωB97M-V": {"on_each_member's_sign": {"agree": 2, "disagree": 0}, "on_each_pair's_order": {"agree": 1, "disagree": 0}, "mean_difference": -0.3, "mean_absolute_difference_as_percent_of_the_mean_size": 17.2, "mean_absolute_difference_in_changes_between_members_as_percent_of_their_mean_size": 25.0}, "B2GP-PLYP-D3(BJ) against ωB97M-V": {"on_each_member's_sign": {"agree": 2, "disagree": 0}, "on_each_pair's_order": {"agree": 1, "disagree": 0}, "mean_difference": 0.085, "mean_absolute_difference_as_percent_of_the_mean_size": 4.9, "mean_absolute_difference_in_changes_between_members_as_percent_of_their_mean_size": 6.2}, "CCSD(T) against ωB97M-V": {"on_each_member's_sign": {"agree": 2, "disagree": 0}, "on_each_pair's_order": {"agree": 1, "disagree": 0}, "mean_difference": -0.105, "mean_absolute_difference_as_percent_of_the_mean_size": 6.0, "mean_absolute_difference_in_changes_between_members_as_percent_of_their_mean_size": 11.6}}}]}